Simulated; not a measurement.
{"formula": "K6Co3Cl14", "space_group": "P1", "property": "band gap", "method": {"name": "HSE06, without phonons or spin–orbit coupling", "program": "dft", "known_error": "In our tests on 44 magnetic insulators of 3d metals, HSE06 missed the measured gap, mostly an edge of absorption, by 0.7 eV on average, and was usually too wide."}, "notes": ["Those differ slightly, which adds to the error of any difference between the runs, and can by itself fail a check.", "The least direct gap is taken within one spin.", "HSE06 can hold up moments and open a false gap in a compound that is really a metal, as many with one d electron or a mixed valence are.", "Coordinates of k are in the reciprocal axes of the conventional cell.", "The remaining notes are on the crystal's structure and ground state.", "r²SCAN+U+rVV10 can choose the wrong magnetic order, or give one to a crystal that really has none.", "With a U, an order of the d orbitals can distort a crystal far more than it really does."], "caution": "The crystal's structure or ground state is in some doubt; see the notes after the results.", "values": {"band_gap_eV": 1.29, "gap_type": "between opposite spins", "valence_top_at": "Γ", "conduction_bottom_at": "zone-boundary point k = (0.5, 0.5, 0.5)", "least_direct_gap_eV": 1.73, "least_direct_gap_at": "zone-boundary point k = (0, 0.5, 0)", "sizes_of_the_largest_moments_within_atomic_spheres_μB": {"Co": 3.07, "Cl": 0.18}}, "structure": {"cell": {"a": 6.118, "b": 10.809, "c": 10.885, "alpha": 60.27, "beta": 89.55, "gamma": 89.61}, "sites": [["K", "1a", 0, 0, 0], ["K", "1a", 0.0003, 0.4899, 0.4131], ["K", "1a", 0.0091, 0.9036, 0.5065], ["K", "1a", 0.4629, 0.276, 0.2677], ["K", "1a", 0.4645, 0.7604, 0.8685], ["K", "1a", 0.4668, 0.3618, 0.7844], ["Co", "1a", 0.0423, 0.4658, 0.9747], ["Co", "1a", 0.5632, 0.7965, 0.3053], ["Co", "1a", 0.7052, 0.1316, 0.6403], ["Cl", "1a", 0.1632, 0.5552, 0.1134], ["Cl", "1a", 0.1644, 0.6063, 0.7476], ["Cl", "1a", 0.167, 0.2379, 0.0602], ["Cl", "1a", 0.2042, 0.7955, 0.3017], ["Cl", "1a", 0.4864, 0.0027, 0.5618], ["Cl", "1a", 0.4872, 0.052, 0.854], ["Cl", "1a", 0.4866, 0.3415, 0.5109], ["Cl", "1a", 0.6734, 0.4649, 0.9752], ["Cl", "1a", 0.6759, 0.7108, 0.1731], ["Cl", "1a", 0.682, 0.6684, 0.5213], ["Cl", "1a", 0.6847, 0.011, 0.2309], ["Cl", "1a", 0.9244, 0.2088, 0.4285], ["Cl", "1a", 0.9249, 0.2622, 0.7167], ["Cl", "1a", 0.9258, 0.9247, 0.7699]], "relaxed_in": "r²SCAN+U+rVV10 (U = 2.3 eV on Co)", "starting_structure": "a calculated one from the Alexandria database"}, "ground_state": {"method": "r²SCAN+U+rVV10", "program": "dft", "energy_above_hull_meV_per_atom": 45, "band_gap_eV": 0.47, "magnetic_order": "ferrimagnetic", "kind_of_order_is_decided_in_this_method": false}, "notes_on_the_results": {"notes": ["The valence top is in the majority spin, and the conduction bottom in the other.", "The remaining notes are on the crystal's structure and ground state.", "The crystal's relaxation began in space group P3 with 23 atoms in the primitive cell, and didn't keep that symmetry.", "The magnetic order is undecided, since the lowest states are too close to rank with confidence."]}, "run_times": {"this_property": ["HSE06 single point with band energies (23 atoms, 12 k-points, bands at 4 k-points, spin-polarised): 3.1 min on 32 vCPUs (Intel Xeon).", "PBEsol+U single point (23 atoms, 8 k-points, spin-polarised): 46 s on 4 vCPUs (Intel Xeon).", "PBEsol+U search for the lowest filling of the orbitals (23 atoms, 8 k-points, spin-polarised, light settings): 6.8 min on 4 vCPUs (Intel Xeon).", "PBEsol+U single point (23 atoms, 8 k-points, spin-polarised): 60 s on 16 vCPUs (Intel Xeon).", "HSE06 single point with band energies (23 atoms, 12 k-points, bands at 4 k-points, spin-polarised): 17 min on 32 vCPUs (Intel Xeon).", "Together these used 11 vCPU-hours."]}}